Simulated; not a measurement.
{"step": "Ti(CH3)Cp2* → Ti(CH3)(Cp)* + (Cp)*", "abbreviations": {"Cp": "cyclopentadienyl, C5H5"}, "face": "Al₃Ti(110)", "about": "Part of a network of reactions for the thermal atomic layer deposition of Al3Ti on itself. The slab was cut from the crystal at rev-vdW-DF2's lattice (a = 3.833, c = 8.610 Å), and is 8.1 Å thick, with its lowest 57% of atoms held and Al outermost. In rev-vdW-DF2 it had the lowest surface energy of 23 endings of 9 low-index faces that aren't polar, each in its smallest cell, at chemical potentials midway between those of the film's equilibria with its two neighbouring solids. In rev-vdW-DF2's tests of this slab with Cl, CO and an adatom, a finer k-mesh than the energies' moved an energy of adsorption by up to 0.03 eV (1.9%), a wider cell (where the site was the same) by 0.007 eV (0.5%), and more held layers by 0.07 eV (4.5%), where the percentages are of those energies' mean size.", "method": "Plane-wave PAW DFT in our DFT code. rev-vdW-DF2 made the structures and vibrations, from starts that learned potentials proposed, and r²SCAN+rVV10, optB88-vdW and RPBE are single points on those structures. optB88-vdW is close kin to rev-vdW-DF2, so their agreement shows little, and RPBE has no dispersion, so it binds large fragments too weakly. A star marks what is adsorbed. Each fragment is alone in its cell on a clean face, where a film that grows is crowded and rough. Energies are electronic, with no zero-point energy unless they say so. The slab is Al88Ti24, with its lowest 64 atoms held, in a cell of 1.87 nm² by 27.5 Å, with a dipole correction. Its k-mesh is 2×2 shifted for structures and 2×2 shifted for energies, which are extrapolated from a Gaussian smearing of 0.2 eV. Each energy had a search for lower electronic states. rev-vdW-DF2's also tested for a magnet, and the other methods have spin only where it found one. Wavenumbers are with the slab held still, so by the reduced mass the stretch of a bond to one of its atoms is too low, by up to about half where that atom is much the lighter. Reactants and products are each at their lowest found, and apart, from runs that aren't among those timed here. Atoms count as bonded within 1.22 times the sum of their covalent radii plus 0.1 Å, and hollows of different stacking aren't told apart.", "search": "The learned potential PET-MAD began 32 scans, and refined the lowest, which it also tried at 24 other places. Another learned potential climbed from 32 copies of the lowest tops. DFT tried 3 of the lowest paths, and a lower one may exist. Moves between sites and conformers are taken to be faster than the step. One calculator jumped between all these structures, which is the likely cause of any warning on its trajectory's energy.", "known_errors": ["Against 15 barriers of small molecules on Ru, Rh, Ir and NiAl, derived from measurements (three are those of functionals that match molecular beams, one of them RPBE), the mean absolute error was 0.41 eV (46% of the mean size) in rev-vdW-DF2, 0.50 (55%) in r²SCAN+rVV10, 0.35 (39%) in optB88-vdW and 0.16 (18%) in RPBE. On average rev-vdW-DF2 put the 7 from the gas 0.56 eV (77%) too low, the 5 splittings on the surface 0.29 eV (31%) too low and the 3 recombinations 0.28 eV (22%) too high. In rev-vdW-DF2, 29 differences between them of over 0.2 eV (0.87 on average) were 58% off, and 86% had the right sign. So rev-vdW-DF2 missed our pass mark (0.2 eV and 25%, with differences under 50% off and 85% right in sign). RPBE met it. Trends between faces are barely tested. No measured case had a halogen, a precursor or a large ligand, or was on Mo or a silicide.", "In all 26 whole reactions that were checked against tabulated enthalpies (of metal halides, carbonyls and RuO₄), all four methods put the way from the gaseous precursor to the film too far uphill, by a mean 1.6 to 1.9 eV a molecule (47% to 57% of the mean size). Their spread doesn't show this error, and how it's shared among the steps is unknown.", "A random 162 steps were searched again on PET-MAD alone, about three times as hard and from another seed. In rev-vdW-DF2 its top was over 0.1 eV lower (about 14% of a typical barrier) in 24, and that much higher in 11. Only 10 of the lower ones were converged saddles that lead to the products, and those were at most 0.5 eV lower.", "As a test of the program alone, VASP made r²SCAN+rVV10 single points on the same structures for 1099 steps of smaller fragments without spin. Its barriers differed from our DFT code's by a mean 0.004 eV (0.6% of their mean size), and by at most 0.03."], "outcome": "The top is a saddle that was converged on DFT's forces, with a negative curvature along its mode. DFT relaxations from its two sides gave the structures before and after it. Those could stop at 0.05 eV/Å, so either may be a shelf and no true minimum. It's the highest point of a path of several stages, not all of which DFT followed. The reactants are still whole on both sides of this saddle, so it only changes how they're bound. A further search went on from there towards the products, and its top lies 0.31 eV lower in rev-vdW-DF2.", "top_above_the_reactants_eV": {"rev-vdW-DF2": 1.26, "r²SCAN+rVV10": 1.23, "optB88-vdW": 1.24, "RPBE": 1.16, "range": "0.10 eV, 8% of their mean size (0.03 eV without RPBE)"}, "reaction_energy_eV": {"rev-vdW-DF2": -0.1, "r²SCAN+rVV10": -0.1, "optB88-vdW": -0.05, "RPBE": -0.15, "range": "0.10 eV, of values near zero (0.05 eV without RPBE)", "signs": "agree"}, "rates": {"about": "By transition-state theory, at kT/h over the highest in free energy of the top and the two sides, with no tunnelling, diffusion or count of equivalent paths. Where two fragments meet, a constant is per site, and is to be multiplied by both coverages. The adsorbate's atoms vibrate harmonically on a rigid slab, with imaginary modes and those under 50 cm⁻¹ raised to that, which understates the entropy of what is loosely bound.", "°C": [200, 300, 400], "forward": {"rev-vdW-DF2_zero_point_change_to_the_top_eV": -0.09, "rev-vdW-DF2_prefactor_over_the_top_at_300_°C_per_s": "3.4e+13", "log10_rate_constant_per_s": {"rev-vdW-DF2": [0.9, 3.2, 4.8], "r²SCAN+rVV10": [1.3, 3.5, 5.1], "optB88-vdW": [1.1, 3.4, 5.0], "RPBE": [2.1, 4.2, 5.6], "range": [1.2, 1.0, 0.8], "range_without_RPBE": [0.4, 0.3, 0.3]}}, "backward": {"rev-vdW-DF2_zero_point_change_to_the_top_eV": 0.01, "rev-vdW-DF2_prefactor_over_the_top_at_300_°C_per_s": "2.9e+12", "log10_rate_constant_per_s": {"rev-vdW-DF2": [-2.1, 0.4, 2.2], "r²SCAN+rVV10": [-1.8, 0.7, 2.5], "optB88-vdW": [-1.4, 1.0, 2.7], "RPBE": [-1.5, 0.9, 2.6], "range": [0.7, 0.6, 0.5], "range_without_RPBE": [0.7, 0.6, 0.5]}}}, "in_rev-vdW-DF2": {"apart": {"Ti(CH3)Cp2*": "Ti to 2 Al; C to 1 Al", "Ti(CH3)(Cp)*": "Ti to 4 Al and 1 Ti; C to 1 Al", "(Cp)*": "C to 1 Al (×2)"}, "along_the_path": {"before": {"eV_against_the_top_on_the_structures_mesh": -0.83, "parting_Ti1–C10_Å": 2.38, "bonded": "Ti to 1 Al; C to 1 Al"}, "top": {"eV_against_the_top_on_the_structures_mesh": 0.0, "parting_Ti1–C10_Å": 2.39, "bonded": "Ti to 2 Al; C to 1 Al"}, "after": {"eV_against_the_top_on_the_structures_mesh": -0.34, "parting_Ti1–C10_Å": 2.41, "bonded": "Ti to 3 Al and 1 Ti; C to 1 Al"}}, "at_the_top": {"bonds_to_the_slab_Å": {"Ti1–Al(s)": [2.9, 3.29], "C2–Al(s)": [2.12]}, "own_bonds_Å": {"Ti1–C2": 2.36, "Ti1–H4": 2.07, "Ti1–C6": 2.45, "Ti1–C8": 2.44, "C6–C8": 1.42, "Ti1–C10": 2.39, "C8–C10": 1.42, "Ti1–C12": 2.4, "C10–C12": 1.42, "Ti1–C14": 2.42, "C6–C14": 1.42, "C12–C14": 1.41, "Ti1–C16": 2.55, "C16–C18": 1.42, "C18–C20": 1.4, "C20–C22": 1.42, "Ti1–C24": 2.29, "C16–C24": 1.43, "C22–C24": 1.42}, "bader_charge_e": -0.36, "bader_charges_e": {"Ti1": 1.44, "C2": -0.74, "C6": -0.18, "C8": -0.17, "C10": -0.16, "C12": -0.13, "C14": -0.14, "C16": -0.19, "C18": -0.05, "C20": -0.05, "C22": -0.1, "C24": -0.27}, "work_function_eV": {"clean": 4.31, "with_it": 3.83}, "moment_of_the_cell_μB": 0.26, "largest_move_of_a_slab_atom_Å": 0.21, "wavenumbers_cm-1": "105i 29 43 56 76 79 90 100 113 136 148 177 230 262 278 282 348 355 391 553 574 582 586 589 636 681 687 743 779 791 804 814 817 822 828 830 877 880 895 988 1002 1015 1018 1048 1050 1056 1059 1123 1128 1230 1240 1246 1303 1326 1349 1358 1366 1400 1410 1421 1430 1440 2748 2948 3006 3058 3073 3095 3105 3109 3123 3135 3135 3137 3191", "structure_Å": "Ti1 0.00 0.00 2.41; C2 2.11 1.03 2.25; H3 2.21 2.13 2.17; H4 1.68 0.84 3.26; H5 3.12 0.60 2.34; C6 -0.92 2.21 2.93; H7 -0.62 3.13 2.44; C8 -2.01 1.37 2.57; H9 -2.69 1.52 1.73; C10 -2.09 0.32 3.52; H11 -2.81 -0.49 3.52; C12 -1.07 0.53 4.49; H13 -0.87 -0.09 5.35; C14 -0.35 1.68 4.12; H15 0.49 2.11 4.66; C16 -0.25 -2.46 3.02; H17 -0.98 -2.97 2.39; C18 -0.33 -2.43 4.44; H19 -1.20 -2.71 5.03; C20 0.88 -1.92 4.94; H21 1.11 -1.73 5.99; C22 1.72 -1.63 3.84; H23 2.74 -1.25 3.90; C24 1.06 -2.02 2.64; H25 1.55 -2.18 1.68; Al(s) 1.83 0.50 0.21; Al(s) -0.36 2.17 -0.04"}}, "notes": ["Whatever has over nine atoms other than H is in a wider cell than the rest. Each energy is taken against its own cell's clean slab."], "doubts": ["Some of these results are doubtful; see the notes after them."], "notes_on_the_results": {"doubts": ["The top has a moment in r²SCAN+rVV10 that differs from rev-vdW-DF2's by over 2 μB, so that energy may include the slab's own magnetism."]}, "run_times": ["a search for a fragment's poses with the learned potential PET-MAD (137 atoms): 1,064 s on 16 vCPUs (Intel Xeon).", "a search for a step's saddles with the learned potential PET-MAD, 2 runs (137 atoms): 2,667 to 3,722 s each on 16 vCPUs (AMD EPYC).", "rev-vdW-DF2 search for a saddle and its ends in our DFT code, with the learned potential PET-MAD choosing the steps, 2 runs (137 atoms): 3,435 to 6,961 s each on 16 vCPUs (AMD EPYC, Intel Xeon).", "rev-vdW-DF2 relaxation of a slab in our DFT code (112 atoms): 39 s on 16 vCPUs (AMD EPYC).", "rev-vdW-DF2 single point on a slab in our DFT code, with a search for lower electronic states, 3 runs (112 to 137 atoms): 21 to 536 s each on 16 vCPUs (AMD EPYC).", "r²SCAN+rVV10 single point on a slab in our DFT code, with a search for lower electronic states, 2 runs (112 to 137 atoms): 121 to 1,058 s each on 16 vCPUs (AMD EPYC).", "optB88-vdW single point on a slab in our DFT code, with a search for lower electronic states, 2 runs (112 to 137 atoms): 41 to 247 s each on 16 vCPUs (AMD EPYC).", "RPBE single point on a slab in our DFT code, with a search for lower electronic states, 2 runs (112 to 137 atoms): 27 to 561 s each on 16 vCPUs (AMD EPYC, Intel Xeon).", "searches for saddles and their ends with a learned potential, and not DFT (137 atoms): 12 s on one shared H100.", "rev-vdW-DF2 force constants of an adsorbate by finite differences in our DFT code, 5 runs (137 atoms): 646 to 1,900 s each on 16 vCPUs (AMD EPYC, Intel Xeon)."]}